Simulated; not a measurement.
{"material": "amorphous Zr₀.₇Sc₀.₃O₁.₈₅ on 4H-SiC", "family": "amorphous insulators on GaN and silicon carbide", "design": {"channel": "4H-SiC", "host": "Zr", "guest": "Sc", "share": 0.3, "nitrogen": 0}, "what": "one periodic stack of amorphous Zr₀.₇Sc₀.₃O₁.₈₅ and 4H-SiC(0001), with two interfaces", "formula": "Sc10Zr23C120H24O73Si120", "method": "Quenched from the melt with the learned potential PET-MAD, and partly relaxed in r²SCAN with the channel's inner planes held. The barriers use this stack's line-up, HSE06 edges for the channel, and dielectric-dependent PBE0 edges for the vibrating glass. The channel is two mirrored halves, whose backs are capped with hydrogen and face each other across a gap.", "check_against_measurements": {"summary": "Barriers for holes were compared with 18 photoemission values from three groups, mostly of simple oxides on GaN. A change of insulator within one group's values was 0.63 eV off, against 1.03 eV for predicting no change, but among the metal oxides alone it was hardly better than predicting no change. Barriers for electrons failed the same check (1.6 eV off, no better than no change), and oxynitrides, the interface's own dipole and the other properties are unchecked.", "properties": {"barrier for holes": {"bar": "missed, with an error in a change of 0.63 eV, where 0.5 was allowed and predicting no change gives 1.03", "least_change_taken_as_resolved": "0.65 eV"}}, "failed": {"barrier for electrons": "an error in a change of 1.63 eV, against a bar of 0.50 and 1.60 for predicting no change"}}, "known_limit": "Against 12 measured cases on GaN and SiC, ten of this method's conduction edges were within about 0.8 eV, as often high as low. MgO's was about 3 eV too low, and that of an oxide of Al and Ti 1.5 eV too high. So a change in the barrier for electrons between insulators was no better than predicting none.", "caveats": ["By our own rule, a cell is partly crystallised if its cations' strongest Bragg peak is over half a perfect crystal's. Glassy ones have 0.15 to 0.4 of it, and some lie between.", "The hybrid's gaps of these glasses can miss those of real films by about 2 eV either way. Silica's is 9.9 eV against a measured 8.9 (Afanas'ev and Stesmans, 2000), and MgO's barriers on GaN are 2.3 eV for holes and 0.1 for electrons, against a measured 1.2 and 2.8 (Supardan and colleagues, 2019)."], "quench_ps": 13.8, "partly_crystallised": false, "strongest_bragg_peak_of_the_cations": 0.37, "barriers_ev": {"electrons": 0.306, "holes": 2.245}, "r2scan_gap_at_one_k_point_ev": 2.537, "largest_force_left_ev_angstrom": 0.123, "structure_from_learned_potential": {"lattice_angstrom": [[9.228, 5.328, 0.0], [-9.228, 5.328, 0.0], [0.0, 0.0, 43.871]], "sites_fractional": [["Si", 0.9992, 0.4999, 0.6246], ["Si", 0.1739, 0.8389, 0.628], ["Si", 0.0, 0.0012, 0.6236], ["Si", 0.1652, 0.3333, 0.6247], ["Si", 0.333, 0.6642, 0.6253], ["Si", 0.333, 0.1709, 0.6229], ["Si", 0.5035, 0.4996, 0.6232], ["Si", 0.6673, 0.832, 0.6243], ["Si", 0.501, 0.0033, 0.6252], ["Si", 0.6695, 0.3355, 0.6253], ["Si", 0.8349, 0.6674, 0.6246], ["Si", 0.832, 0.1649, 0.6236], ["C", 0.1678, 0.6686, 0.6119], ["C", 0.3346, 0.0026, 0.6107], ["C", 0.165, 0.168, 0.6096], ["C", 0.3339, 0.4986, 0.6104], ["C", 0.4996, 0.8337, 0.6114], ["C", 0.5033, 0.334, 0.6097], ["C", 0.669, 0.6671, 0.6096], ["C", 0.8329, 0.9987, 0.6097], ["C", 0.6669, 0.1685, 0.6103], ["C", 0.8342, 0.5012, 0.6105], ["C", 0.0039, 0.8344, 0.6116], ["C", 1.0, 0.3339, 0.6103], ["Si", 0.1669, 0.6675, 0.5681], ["Si", 0.3332, 0.9999, 0.5676], ["Si", 0.1661, 0.167, 0.5669], ["Si", 0.3332, 0.4997, 0.5673], ["Si", 0.4997, 0.8334, 0.5678], ["Si", 0.5009, 0.3334, 0.567], ["Si", 0.6672, 0.6668, 0.567], ["Si", 0.8331, 0.9995, 0.567], ["Si", 0.6663, 0.1671, 0.5673], ["Si", 0.8333, 0.5001, 0.5673], ["Si", 0.0011, 0.8334, 0.5679], ["Si", 0.0001, 0.3336, 0.5673], ["C", 0.1667, 0.5, 0.553], ["C", 0.3333, 0.8333, 0.553], ["C", 0.1667, 1.0, 0.553], ["C", 0.3333, 0.3333, 0.553], ["C", 0.5, 0.6667, 0.553], ["C", 0.5, 0.1667, 0.553], ["C", 0.6667, 0.5, 0.553], ["C", 0.8333, 0.8333, 0.553], ["C", 0.6667, 1.0, 0.553], ["C", 0.8333, 0.3333, 0.553], ["C", 0.0, 0.6667, 0.553], ["C", 0.0, 0.1667, 0.553], ["Si", 0.1667, 0.5, 0.5099], ["Si", 0.3333, 0.8333, 0.5099], ["Si", 0.1667, 1.0, 0.5099], ["Si", 0.3333, 0.3333, 0.5099], ["Si", 0.5, 0.6667, 0.5099], ["Si", 0.5, 0.1667, 0.5099], ["Si", 0.6667, 0.5, 0.5099], ["Si", 0.8333, 0.8333, 0.5099], ["Si", 0.6667, 1.0, 0.5099], ["Si", 0.8333, 0.3333, 0.5099], ["Si", 0.0, 0.6667, 0.5099], ["Si", 0.0, 0.1667, 0.5099], ["C", 0.1667, 0.6667, 0.4955], ["C", 0.3333, 0.0, 0.4955], ["C", 0.1667, 0.1667, 0.4955], ["C", 0.3333, 0.5, 0.4955], ["C", 0.5, 0.8333, 0.4955], ["C", 0.5, 0.3333, 0.4955], ["C", 0.6667, 0.6667, 0.4955], ["C", 0.8333, 0.0, 0.4955], ["C", 0.6667, 0.1667, 0.4955], ["C", 0.8333, 0.5, 0.4955], ["C", 0.0, 0.8333, 0.4955], ["C", 0.0, 0.3333, 0.4955], ["Si", 0.1667, 0.6667, 0.4525], ["Si", 0.3333, 0.0, 0.4525], ["Si", 0.1667, 0.1667, 0.4525], ["Si", 0.3333, 0.5, 0.4525], ["Si", 0.5, 0.8333, 0.4525], ["Si", 0.5, 0.3333, 0.4525], ["Si", 0.6667, 0.6667, 0.4525], ["Si", 0.8333, 0.0, 0.4525], ["Si", 0.6667, 0.1667, 0.4525], ["Si", 0.8333, 0.5, 0.4525], ["Si", 0.0, 0.8333, 0.4525], ["Si", 0.0, 0.3333, 0.4525], ["C", 1.0, 0.5, 0.4383], ["C", 0.1667, 0.8333, 0.4383], ["C", 0.0, 0.0, 0.4383], ["C", 0.1667, 0.3333, 0.4383], ["C", 0.3333, 0.6667, 0.4383], ["C", 0.3333, 0.1667, 0.4383], ["C", 0.5, 0.5, 0.4383], ["C", 0.6667, 0.8333, 0.4383], ["C", 0.5, 1.0, 0.4383], ["C", 0.6667, 0.3333, 0.4383], ["C", 0.8333, 0.6667, 0.4383], ["C", 0.8333, 0.1667, 0.4383], ["Si", 1.0, 0.5, 0.3951], ["Si", 0.1667, 0.8333, 0.3951], ["Si", 0.0, 0.0, 0.3951], ["Si", 0.1667, 0.3333, 0.3951], ["Si", 0.3333, 0.6667, 0.3951], ["Si", 0.3333, 0.1667, 0.3951], ["Si", 0.5, 0.5, 0.3951], ["Si", 0.6667, 0.8333, 0.3951], ["Si", 0.5, 1.0, 0.3951], ["Si", 0.6667, 0.3333, 0.3951], ["Si", 0.8333, 0.6667, 0.3951], ["Si", 0.8333, 0.1667, 0.3951], ["C", 0.1667, 0.6667, 0.3807], ["C", 0.3333, 0.0, 0.3807], ["C", 0.1667, 0.1667, 0.3807], ["C", 0.3333, 0.5, 0.3807], ["C", 0.5, 0.8333, 0.3807], ["C", 0.5, 0.3333, 0.3807], ["C", 0.6667, 0.6667, 0.3807], ["C", 0.8333, 0.0, 0.3807], ["C", 0.6667, 0.1667, 0.3807], ["C", 0.8333, 0.5, 0.3807], ["C", 0.0, 0.8333, 0.3807], ["C", 0.0, 0.3333, 0.3807], ["H", 0.1667, 0.6667, 0.3563], ["H", 0.3333, 0.0, 0.3563], ["H", 0.1667, 0.1667, 0.3563], ["H", 0.3333, 0.5, 0.3563], ["H", 0.5, 0.8333, 0.3563], ["H", 0.5, 0.3333, 0.3563], ["H", 0.6667, 0.6667, 0.3563], ["H", 0.8333, 0.0, 0.3563], ["H", 0.6667, 0.1667, 0.3563], ["H", 0.8333, 0.5, 0.3563], ["H", 0.0, 0.8333, 0.3563], ["H", 0.0, 0.3333, 0.3563], ["Si", 0.9982, 0.505, 0.999], ["Si", 0.1687, 0.8372, 0.999], ["Si", 0.9997, 0.0023, 0.0018], ["Si", 0.164, 0.3402, 0.9995], ["Si", 0.3369, 0.6708, 0.9998], ["Si", 0.3342, 0.1728, 0.9992], ["Si", 0.499, 0.5019, 0.998], ["Si", 0.6732, 0.8379, 0.9966], ["Si", 0.5009, 0.0035, 0.0004], ["Si", 0.6641, 0.3359, 0.9987], ["Si", 0.8316, 0.671, 0.0004], ["Si", 0.8337, 0.1695, 0.0005], ["C", 0.1677, 0.6697, 0.0135], ["C", 0.3338, 0.0044, 0.0136], ["C", 0.1669, 0.1715, 0.0139], ["C", 0.3336, 0.503, 0.0136], ["C", 0.5051, 0.8378, 0.0131], ["C", 0.5001, 0.3363, 0.0138], ["C", 0.6651, 0.6699, 0.0133], ["C", 0.8335, 0.0027, 0.0143], ["C", 0.6666, 0.1708, 0.0138], ["C", 0.8304, 0.5023, 0.0136], ["C", 0.0013, 0.8352, 0.0142], ["C", 0.9978, 0.338, 0.014], ["Si", 0.1668, 0.6671, 0.0569], ["Si", 0.3334, 0.0008, 0.0571], ["Si", 0.1671, 0.1679, 0.0572], ["Si", 0.3336, 0.5005, 0.0569], ["Si", 0.5015, 0.834, 0.0568], ["Si", 0.5002, 0.3339, 0.057], ["Si", 0.6659, 0.6673, 0.0567], ["Si", 0.8327, 1.0, 0.0573], ["Si", 0.6665, 0.1676, 0.0572], ["Si", 0.8323, 0.5, 0.057], ["Si", 0.0004, 0.8333, 0.0574], ["Si", 0.9997, 0.3343, 0.0572], ["C", 0.1667, 0.5, 0.0716], ["C", 0.3333, 0.8333, 0.0716], ["C", 0.1667, 1.0, 0.0716], ["C", 0.3333, 0.3333, 0.0716], ["C", 0.5, 0.6667, 0.0716], ["C", 0.5, 0.1667, 0.0716], ["C", 0.6667, 0.5, 0.0716], ["C", 0.8333, 0.8333, 0.0716], ["C", 0.6667, 1.0, 0.0716], ["C", 0.8333, 0.3333, 0.0716], ["C", 0.0, 0.6667, 0.0716], ["C", 0.0, 0.1667, 0.0716], ["Si", 0.1667, 0.5, 0.1148], ["Si", 0.3333, 0.8333, 0.1148], ["Si", 0.1667, 1.0, 0.1148], ["Si", 0.3333, 0.3333, 0.1148], ["Si", 0.5, 0.6667, 0.1148], ["Si", 0.5, 0.1667, 0.1148], ["Si", 0.6667, 0.5, 0.1148], ["Si", 0.8333, 0.8333, 0.1148], ["Si", 0.6667, 1.0, 0.1148], ["Si", 0.8333, 0.3333, 0.1148], ["Si", 0.0, 0.6667, 0.1148], ["Si", 0.0, 0.1667, 0.1148], ["C", 0.1667, 0.6667, 0.1292], ["C", 0.3333, 0.0, 0.1292], ["C", 0.1667, 0.1667, 0.1292], ["C", 0.3333, 0.5, 0.1292], ["C", 0.5, 0.8333, 0.1292], ["C", 0.5, 0.3333, 0.1292], ["C", 0.6667, 0.6667, 0.1292], ["C", 0.8333, 0.0, 0.1292], ["C", 0.6667, 0.1667, 0.1292], ["C", 0.8333, 0.5, 0.1292], ["C", 0.0, 0.8333, 0.1292], ["C", 0.0, 0.3333, 0.1292], ["Si", 0.1667, 0.6667, 0.1722], ["Si", 0.3333, 0.0, 0.1722], ["Si", 0.1667, 0.1667, 0.1722], ["Si", 0.3333, 0.5, 0.1722], ["Si", 0.5, 0.8333, 0.1722], ["Si", 0.5, 0.3333, 0.1722], ["Si", 0.6667, 0.6667, 0.1722], ["Si", 0.8333, 0.0, 0.1722], ["Si", 0.6667, 0.1667, 0.1722], ["Si", 0.8333, 0.5, 0.1722], ["Si", 0.0, 0.8333, 0.1722], ["Si", 0.0, 0.3333, 0.1722], ["C", 1.0, 0.5, 0.1864], ["C", 0.1667, 0.8333, 0.1864], ["C", 0.0, 0.0, 0.1864], ["C", 0.1667, 0.3333, 0.1864], ["C", 0.3333, 0.6667, 0.1864], ["C", 0.3333, 0.1667, 0.1864], ["C", 0.5, 0.5, 0.1864], ["C", 0.6667, 0.8333, 0.1864], ["C", 0.5, 1.0, 0.1864], ["C", 0.6667, 0.3333, 0.1864], ["C", 0.8333, 0.6667, 0.1864], ["C", 0.8333, 0.1667, 0.1864], ["Si", 1.0, 0.5, 0.2296], ["Si", 0.1667, 0.8333, 0.2296], ["Si", 0.0, 0.0, 0.2296], ["Si", 0.1667, 0.3333, 0.2296], ["Si", 0.3333, 0.6667, 0.2296], ["Si", 0.3333, 0.1667, 0.2296], ["Si", 0.5, 0.5, 0.2296], ["Si", 0.6667, 0.8333, 0.2296], ["Si", 0.5, 1.0, 0.2296], ["Si", 0.6667, 0.3333, 0.2296], ["Si", 0.8333, 0.6667, 0.2296], ["Si", 0.8333, 0.1667, 0.2296], ["C", 0.1667, 0.6667, 0.2439], ["C", 0.3333, 0.0, 0.2439], ["C", 0.1667, 0.1667, 0.2439], ["C", 0.3333, 0.5, 0.2439], ["C", 0.5, 0.8333, 0.2439], ["C", 0.5, 0.3333, 0.2439], ["C", 0.6667, 0.6667, 0.2439], ["C", 0.8333, 0.0, 0.2439], ["C", 0.6667, 0.1667, 0.2439], ["C", 0.8333, 0.5, 0.2439], ["C", 0.0, 0.8333, 0.2439], ["C", 0.0, 0.3333, 0.2439], ["H", 0.1667, 0.6667, 0.2683], ["H", 0.3333, 0.0, 0.2683], ["H", 0.1667, 0.1667, 0.2683], ["H", 0.3333, 0.5, 0.2683], ["H", 0.5, 0.8333, 0.2683], ["H", 0.5, 0.3333, 0.2683], ["H", 0.6667, 0.6667, 0.2683], ["H", 0.8333, 0.0, 0.2683], ["H", 0.6667, 0.1667, 0.2683], ["H", 0.8333, 0.5, 0.2683], ["H", 0.0, 0.8333, 0.2683], ["H", 0.0, 0.3333, 0.2683], ["O", 0.3755, 0.6117, 0.863], ["O", 0.1835, 0.8438, 0.9614], ["O", 0.6359, 0.1998, 0.8528], ["O", 0.8044, 0.3413, 0.912], ["Sc", 0.4923, 0.3055, 0.6916], ["Sc", 0.6722, 0.6368, 0.7934], ["O", 0.9996, 0.9994, 0.9642], ["Sc", 0.8704, 0.9701, 0.8045], ["O", 0.6615, 0.4948, 0.9062], ["O", 0.2092, 0.8481, 0.739], ["O", 0.3733, 0.2873, 0.7706], ["Zr", 0.6796, 0.1019, 0.6948], ["O", 0.8276, 0.6864, 0.828], ["O", 0.2884, 0.574, 0.7221], ["O", 0.4928, 0.951, 0.9037], ["O", 0.8203, 0.1523, 0.6602], ["O", 0.7004, 0.4572, 0.7906], ["O", 0.9968, 0.1786, 0.7889], ["O", 0.3076, 0.4862, 0.8019], ["O", 0.674, 0.3456, 0.6632], ["Zr", 0.5912, 0.8327, 0.7508], ["Zr", 0.9073, 0.5471, 0.8157], ["O", 0.6025, 0.7485, 0.8185], ["O", 0.7139, 0.0011, 0.7807], ["O", 0.4775, 0.1323, 0.7949], ["O", 0.2072, 0.656, 0.9077], ["Zr", 0.8397, 0.8367, 0.6926], ["O", 0.774, 0.1034, 0.897], ["O", 0.5402, 0.1569, 0.716], ["O", 0.5129, 0.6058, 0.7611], ["Sc", 0.4426, 0.0533, 0.8694], ["O", 0.8656, 0.3106, 0.7112], ["O", 0.8035, 0.8175, 0.7705], ["Sc", 0.2198, 0.156, 0.8772], ["O", 0.834, 0.6803, 0.9625], ["O", 0.1985, 0.8565, 0.6652], ["O", 0.095, 0.272, 0.7223], ["O", 0.8735, 0.5078, 0.8617], ["O", 0.068, 0.3731, 0.8648], ["Zr", 0.8435, 0.2974, 0.8693], ["Zr", 0.8489, 0.522, 0.6976], ["Zr", 0.4621, 0.6116, 0.6912], ["O", 0.1347, 0.5922, 0.8138], ["O", 0.5043, 0.0135, 0.6627], ["Zr", 0.8654, 0.8588, 0.9296], ["O", 0.3316, 0.1848, 0.9614], ["O", 0.4967, 0.4919, 0.9613], ["O", 0.3484, 0.6851, 0.9624], ["O", 0.4955, 0.8905, 0.7163], ["O", 0.1997, 0.2355, 0.8341], ["O", 0.8228, 0.1619, 0.9629], ["Zr", 0.5795, 0.2959, 0.7608], ["O", 0.7026, 0.8473, 0.9593], ["O", 0.927, 0.7217, 0.9081], ["Zr", 0.3361, 0.9487, 0.7031], ["O", 0.3268, 0.1883, 0.6596], ["O", 0.837, 0.6686, 0.6625], ["Zr", 0.1541, 0.156, 0.6936], ["O", 0.7429, 0.8096, 0.8896], ["Zr", 0.1009, 0.3651, 0.816], ["Zr", 0.1662, 0.654, 0.7611], ["O", 0.5025, 0.005, 0.9622], ["Sc", 0.0107, 0.846, 0.753], ["Zr", 0.2357, 0.4979, 0.8931], ["Sc", 0.7816, 0.6428, 0.874], ["Zr", 0.3999, 0.7061, 0.8207], ["O", 0.2974, 0.1147, 0.7125], ["O", 0.0446, 0.5787, 0.7187], ["Zr", 0.312, 0.4353, 0.7551], ["O", 0.9846, 0.5142, 0.962], ["O", 0.7789, 0.0287, 0.7234], ["Sc", 0.658, 0.9251, 0.8713], ["O", 0.0077, 0.983, 0.7189], ["O", 0.9962, 0.6705, 0.7765], ["O", 0.6619, 0.4305, 0.7222], ["O", 0.3829, 0.4018, 0.7106], ["O", 0.0907, 0.4261, 0.7654], ["O", 0.5117, 0.4984, 0.6606], ["O", 0.9987, 0.0041, 0.6614], ["Zr", 0.3252, 0.8192, 0.936], ["O", 0.4019, 0.1731, 0.8984], ["Zr", 0.8973, 0.2076, 0.7516], ["Zr", 0.659, 0.1199, 0.8106], ["O", 0.2852, 0.34, 0.907], ["Zr", 0.271, 0.13, 0.8061], ["Zr", 0.848, 0.5324, 0.9331], ["O", 0.3873, 0.7658, 0.7753], ["Zr", 0.0935, 0.4404, 0.6972], ["O", 0.8742, 0.3306, 0.8193], ["O", 0.4936, 0.9202, 0.8377], ["O", 0.1496, 0.3376, 0.9625], ["O", 0.8868, 0.7076, 0.7179], ["O", 0.7936, 0.056, 0.8383], ["O", 0.2729, 0.0386, 0.8466], ["Sc", 0.4839, 0.3549, 0.9293], ["O", 0.0842, 0.9831, 0.7903], ["O", 0.0504, 0.043, 0.906], ["O", 0.3289, 0.6445, 0.6626], ["O", 0.6683, 0.8186, 0.6614], ["Sc", 0.1549, 0.1787, 0.9424], ["O", 0.6605, 0.3331, 0.9597], ["O", 0.9906, 0.4939, 0.6621], ["Zr", 0.6798, 0.1416, 0.9333], ["O", 0.644, 0.74, 0.7145], ["O", 0.7346, 0.2394, 0.7676], ["O", 0.1542, 0.3288, 0.6627]]}, "structure_after_r2scan": {"lattice_angstrom": [[9.228, 5.328, 0.0], [-9.228, 5.328, 0.0], [0.0, 0.0, 43.871]], "sites_fractional": [["Si", 0.9975, 0.4976, 0.6251], ["Si", 0.1719, 0.8352, 0.6275], ["Si", 0.999, 0.9997, 0.6242], ["Si", 0.1653, 0.3319, 0.6251], ["Si", 0.3348, 0.6639, 0.6256], ["Si", 0.3321, 0.1684, 0.6229], ["Si", 0.5013, 0.4987, 0.6238], ["Si", 0.6694, 0.8387, 0.6254], ["Si", 0.499, 0.0004, 0.6248], ["Si", 0.6671, 0.3346, 0.6252], ["Si", 0.8333, 0.6671, 0.6249], ["Si", 0.8335, 0.1664, 0.624], ["C", 0.1671, 0.6659, 0.6123], ["C", 0.3334, 0.0006, 0.6106], ["C", 0.1644, 0.1665, 0.61], ["C", 0.3329, 0.4976, 0.6106], ["C", 0.4998, 0.8334, 0.6112], ["C", 0.5015, 0.3333, 0.6098], ["C", 0.6676, 0.6692, 0.611], ["C", 0.8345, 0.0009, 0.6097], ["C", 0.6664, 0.1674, 0.6107], ["C", 0.8332, 0.5007, 0.6108], ["C", 0.0027, 0.8332, 0.6118], ["C", 0.0005, 0.3338, 0.6105], ["Si", 0.1667, 0.6667, 0.5682], ["Si", 0.3331, 0.9996, 0.5675], ["Si", 0.1658, 0.1667, 0.5671], ["Si", 0.3329, 0.4993, 0.5675], ["Si", 0.5, 0.8332, 0.5677], ["Si", 0.5006, 0.3332, 0.5671], ["Si", 0.6669, 0.6675, 0.5676], ["Si", 0.8335, 1.0, 0.5671], ["Si", 0.6663, 0.1668, 0.5675], ["Si", 0.8332, 0.5001, 0.5675], ["Si", 0.0009, 0.8332, 0.5679], ["Si", 0.0003, 0.3335, 0.5674], ["C", 0.1667, 0.5, 0.553], ["C", 0.3333, 0.8333, 0.553], ["C", 0.1667, 1.0, 0.553], ["C", 0.3333, 0.3333, 0.553], ["C", 0.5, 0.6667, 0.553], ["C", 0.5, 0.1667, 0.553], ["C", 0.6667, 0.5, 0.553], ["C", 0.8333, 0.8333, 0.553], ["C", 0.6667, 1.0, 0.553], ["C", 0.8333, 0.3333, 0.553], ["C", 0.0, 0.6667, 0.553], ["C", 0.0, 0.1667, 0.553], ["Si", 0.1667, 0.5, 0.5099], ["Si", 0.3333, 0.8333, 0.5099], ["Si", 0.1667, 1.0, 0.5099], ["Si", 0.3333, 0.3333, 0.5099], ["Si", 0.5, 0.6667, 0.5099], ["Si", 0.5, 0.1667, 0.5099], ["Si", 0.6667, 0.5, 0.5099], ["Si", 0.8333, 0.8333, 0.5099], ["Si", 0.6667, 1.0, 0.5099], ["Si", 0.8333, 0.3333, 0.5099], ["Si", 0.0, 0.6667, 0.5099], ["Si", 0.0, 0.1667, 0.5099], ["C", 0.1667, 0.6667, 0.4955], ["C", 0.3333, 0.0, 0.4955], ["C", 0.1667, 0.1667, 0.4955], ["C", 0.3333, 0.5, 0.4955], ["C", 0.5, 0.8333, 0.4955], ["C", 0.5, 0.3333, 0.4955], ["C", 0.6667, 0.6667, 0.4955], ["C", 0.8333, 0.0, 0.4955], ["C", 0.6667, 0.1667, 0.4955], ["C", 0.8333, 0.5, 0.4955], ["C", 0.0, 0.8333, 0.4955], ["C", 0.0, 0.3333, 0.4955], ["Si", 0.1667, 0.6667, 0.4525], ["Si", 0.3333, 0.0, 0.4525], ["Si", 0.1667, 0.1667, 0.4525], ["Si", 0.3333, 0.5, 0.4525], ["Si", 0.5, 0.8333, 0.4525], ["Si", 0.5, 0.3333, 0.4525], ["Si", 0.6667, 0.6667, 0.4525], ["Si", 0.8333, 0.0, 0.4525], ["Si", 0.6667, 0.1667, 0.4525], ["Si", 0.8333, 0.5, 0.4525], ["Si", 0.0, 0.8333, 0.4525], ["Si", 0.0, 0.3333, 0.4525], ["C", 1.0, 0.5, 0.4383], ["C", 0.1667, 0.8333, 0.4383], ["C", 0.0, 0.0, 0.4383], ["C", 0.1667, 0.3333, 0.4383], ["C", 0.3333, 0.6667, 0.4383], ["C", 0.3333, 0.1667, 0.4383], ["C", 0.5, 0.5, 0.4383], ["C", 0.6667, 0.8333, 0.4383], ["C", 0.5, 1.0, 0.4383], ["C", 0.6667, 0.3333, 0.4383], ["C", 0.8333, 0.6667, 0.4383], ["C", 0.8333, 0.1667, 0.4383], ["Si", 1.0, 0.5, 0.3951], ["Si", 0.1667, 0.8333, 0.3951], ["Si", 0.0, 0.0, 0.3951], ["Si", 0.1667, 0.3333, 0.3951], ["Si", 0.3333, 0.6667, 0.3951], ["Si", 0.3333, 0.1667, 0.3951], ["Si", 0.5, 0.5, 0.3951], ["Si", 0.6667, 0.8333, 0.3951], ["Si", 0.5, 1.0, 0.3951], ["Si", 0.6667, 0.3333, 0.3951], ["Si", 0.8333, 0.6667, 0.3951], ["Si", 0.8333, 0.1667, 0.3951], ["C", 0.1667, 0.6667, 0.3807], ["C", 0.3333, 0.0, 0.3807], ["C", 0.1667, 0.1667, 0.3807], ["C", 0.3333, 0.5, 0.3807], ["C", 0.5, 0.8333, 0.3807], ["C", 0.5, 0.3333, 0.3807], ["C", 0.6667, 0.6667, 0.3807], ["C", 0.8333, 0.0, 0.3807], ["C", 0.6667, 0.1667, 0.3807], ["C", 0.8333, 0.5, 0.3807], ["C", 0.0, 0.8333, 0.3807], ["C", 0.0, 0.3333, 0.3807], ["H", 0.1667, 0.6667, 0.3563], ["H", 0.3333, 0.0, 0.3563], ["H", 0.1667, 0.1667, 0.3563], ["H", 0.3333, 0.5, 0.3563], ["H", 0.5, 0.8333, 0.3563], ["H", 0.5, 0.3333, 0.3563], ["H", 0.6667, 0.6667, 0.3563], ["H", 0.8333, 0.0, 0.3563], ["H", 0.6667, 0.1667, 0.3563], ["H", 0.8333, 0.5, 0.3563], ["H", 0.0, 0.8333, 0.3563], ["H", 0.0, 0.3333, 0.3563], ["Si", 0.9978, 0.5006, 0.9995], ["Si", 0.1681, 0.8328, 0.9994], ["Si", 0.9982, 0.9976, 0.002], ["Si", 0.1632, 0.3355, 0.9996], ["Si", 0.3362, 0.6665, 0.0005], ["Si", 0.3328, 0.168, 0.9996], ["Si", 0.4983, 0.4973, 0.998], ["Si", 0.6724, 0.8339, 0.997], ["Si", 0.4994, 0.9989, 0.0005], ["Si", 0.6631, 0.3311, 0.9992], ["Si", 0.831, 0.6665, 0.0006], ["Si", 0.833, 0.1654, 0.0011], ["C", 0.1672, 0.666, 0.0138], ["C", 0.333, 0.0007, 0.0138], ["C", 0.1657, 0.1672, 0.0141], ["C", 0.3332, 0.499, 0.0137], ["C", 0.5043, 0.8342, 0.0134], ["C", 0.4992, 0.3324, 0.0139], ["C", 0.6644, 0.6658, 0.0133], ["C", 0.8328, 0.9992, 0.0146], ["C", 0.6655, 0.1665, 0.014], ["C", 0.83, 0.4987, 0.0138], ["C", 0.0005, 0.8312, 0.0143], ["C", 0.9977, 0.3344, 0.0142], ["Si", 0.1666, 0.6663, 0.0571], ["Si", 0.3332, 0.0002, 0.0571], ["Si", 0.1667, 0.1671, 0.0573], ["Si", 0.3334, 0.4997, 0.0569], ["Si", 0.5016, 0.8335, 0.0569], ["Si", 0.5001, 0.3333, 0.057], ["Si", 0.6657, 0.6665, 0.0567], ["Si", 0.8326, 0.9994, 0.0575], ["Si", 0.6662, 0.1668, 0.0573], ["Si", 0.8322, 0.4994, 0.0571], ["Si", 0.0003, 0.8326, 0.0574], ["Si", 0.9997, 0.3337, 0.0573], ["C", 0.1667, 0.5, 0.0716], ["C", 0.3333, 0.8333, 0.0716], ["C", 0.1667, 1.0, 0.0716], ["C", 0.3333, 0.3333, 0.0716], ["C", 0.5, 0.6667, 0.0716], ["C", 0.5, 0.1667, 0.0716], ["C", 0.6667, 0.5, 0.0716], ["C", 0.8333, 0.8333, 0.0716], ["C", 0.6667, 1.0, 0.0716], ["C", 0.8333, 0.3333, 0.0716], ["C", 0.0, 0.6667, 0.0716], ["C", 0.0, 0.1667, 0.0716], ["Si", 0.1667, 0.5, 0.1148], ["Si", 0.3333, 0.8333, 0.1148], ["Si", 0.1667, 1.0, 0.1148], ["Si", 0.3333, 0.3333, 0.1148], ["Si", 0.5, 0.6667, 0.1148], ["Si", 0.5, 0.1667, 0.1148], ["Si", 0.6667, 0.5, 0.1148], ["Si", 0.8333, 0.8333, 0.1148], ["Si", 0.6667, 1.0, 0.1148], ["Si", 0.8333, 0.3333, 0.1148], ["Si", 0.0, 0.6667, 0.1148], ["Si", 0.0, 0.1667, 0.1148], ["C", 0.1667, 0.6667, 0.1292], ["C", 0.3333, 0.0, 0.1292], ["C", 0.1667, 0.1667, 0.1292], ["C", 0.3333, 0.5, 0.1292], ["C", 0.5, 0.8333, 0.1292], ["C", 0.5, 0.3333, 0.1292], ["C", 0.6667, 0.6667, 0.1292], ["C", 0.8333, 0.0, 0.1292], ["C", 0.6667, 0.1667, 0.1292], ["C", 0.8333, 0.5, 0.1292], ["C", 0.0, 0.8333, 0.1292], ["C", 0.0, 0.3333, 0.1292], ["Si", 0.1667, 0.6667, 0.1722], ["Si", 0.3333, 0.0, 0.1722], ["Si", 0.1667, 0.1667, 0.1722], ["Si", 0.3333, 0.5, 0.1722], ["Si", 0.5, 0.8333, 0.1722], ["Si", 0.5, 0.3333, 0.1722], ["Si", 0.6667, 0.6667, 0.1722], ["Si", 0.8333, 0.0, 0.1722], ["Si", 0.6667, 0.1667, 0.1722], ["Si", 0.8333, 0.5, 0.1722], ["Si", 0.0, 0.8333, 0.1722], ["Si", 0.0, 0.3333, 0.1722], ["C", 1.0, 0.5, 0.1864], ["C", 0.1667, 0.8333, 0.1864], ["C", 0.0, 0.0, 0.1864], ["C", 0.1667, 0.3333, 0.1864], ["C", 0.3333, 0.6667, 0.1864], ["C", 0.3333, 0.1667, 0.1864], ["C", 0.5, 0.5, 0.1864], ["C", 0.6667, 0.8333, 0.1864], ["C", 0.5, 1.0, 0.1864], ["C", 0.6667, 0.3333, 0.1864], ["C", 0.8333, 0.6667, 0.1864], ["C", 0.8333, 0.1667, 0.1864], ["Si", 1.0, 0.5, 0.2296], ["Si", 0.1667, 0.8333, 0.2296], ["Si", 0.0, 0.0, 0.2296], ["Si", 0.1667, 0.3333, 0.2296], ["Si", 0.3333, 0.6667, 0.2296], ["Si", 0.3333, 0.1667, 0.2296], ["Si", 0.5, 0.5, 0.2296], ["Si", 0.6667, 0.8333, 0.2296], ["Si", 0.5, 1.0, 0.2296], ["Si", 0.6667, 0.3333, 0.2296], ["Si", 0.8333, 0.6667, 0.2296], ["Si", 0.8333, 0.1667, 0.2296], ["C", 0.1667, 0.6667, 0.2439], ["C", 0.3333, 0.0, 0.2439], ["C", 0.1667, 0.1667, 0.2439], ["C", 0.3333, 0.5, 0.2439], ["C", 0.5, 0.8333, 0.2439], ["C", 0.5, 0.3333, 0.2439], ["C", 0.6667, 0.6667, 0.2439], ["C", 0.8333, 0.0, 0.2439], ["C", 0.6667, 0.1667, 0.2439], ["C", 0.8333, 0.5, 0.2439], ["C", 0.0, 0.8333, 0.2439], ["C", 0.0, 0.3333, 0.2439], ["H", 0.1667, 0.6667, 0.2683], ["H", 0.3333, 0.0, 0.2683], ["H", 0.1667, 0.1667, 0.2683], ["H", 0.3333, 0.5, 0.2683], ["H", 0.5, 0.8333, 0.2683], ["H", 0.5, 0.3333, 0.2683], ["H", 0.6667, 0.6667, 0.2683], ["H", 0.8333, 0.0, 0.2683], ["H", 0.6667, 0.1667, 0.2683], ["H", 0.8333, 0.5, 0.2683], ["H", 0.0, 0.8333, 0.2683], ["H", 0.0, 0.3333, 0.2683], ["O", 0.3746, 0.5909, 0.8629], ["O", 0.182, 0.8347, 0.9618], ["O", 0.6328, 0.165, 0.8542], ["O", 0.8, 0.3246, 0.9127], ["Sc", 0.4878, 0.2717, 0.6925], ["Sc", 0.6553, 0.5926, 0.7904], ["O", 0.9963, 0.9902, 0.9644], ["Sc", 0.8501, 0.9184, 0.8052], ["O", 0.6562, 0.4765, 0.9062], ["O", 0.1943, 0.8044, 0.7371], ["O", 0.3613, 0.2488, 0.7709], ["Zr", 0.6737, 0.0538, 0.693], ["O", 0.8112, 0.6569, 0.8265], ["O", 0.2485, 0.5232, 0.7222], ["O", 0.4899, 0.9285, 0.9042], ["O", 0.8309, 0.1648, 0.6611], ["O", 0.6899, 0.4183, 0.7907], ["O", 0.9819, 0.134, 0.7913], ["O", 0.2952, 0.4491, 0.8014], ["O", 0.668, 0.3443, 0.6631], ["Zr", 0.5786, 0.7901, 0.7505], ["Zr", 0.8949, 0.5145, 0.815], ["O", 0.5811, 0.7079, 0.8125], ["O", 0.7029, 0.9636, 0.78], ["O", 0.469, 0.0972, 0.7966], ["O", 0.206, 0.6364, 0.9083], ["Zr", 0.8309, 0.8296, 0.6941], ["O", 0.7737, 0.0847, 0.8979], ["O", 0.5426, 0.119, 0.7168], ["O", 0.4918, 0.562, 0.7576], ["Sc", 0.4354, 0.0264, 0.8698], ["O", 0.8425, 0.252, 0.7144], ["O", 0.7878, 0.7778, 0.7689], ["Sc", 0.2159, 0.132, 0.8777], ["O", 0.8326, 0.6709, 0.9626], ["O", 0.1931, 0.8436, 0.6648], ["O", 0.0793, 0.2317, 0.7234], ["O", 0.8653, 0.4851, 0.8614], ["O", 0.0641, 0.3487, 0.866], ["Zr", 0.8411, 0.28, 0.8703], ["Zr", 0.8322, 0.5108, 0.6965], ["Zr", 0.4278, 0.5715, 0.6928], ["O", 0.1265, 0.5589, 0.8138], ["O", 0.4996, 0.0033, 0.6625], ["Zr", 0.862, 0.843, 0.9304], ["O", 0.3275, 0.1762, 0.9619], ["O", 0.4962, 0.483, 0.9613], ["O", 0.3482, 0.6778, 0.9632], ["O", 0.4838, 0.85, 0.7161], ["O", 0.1932, 0.2044, 0.8346], ["O", 0.8226, 0.1566, 0.9636], ["Zr", 0.5724, 0.2514, 0.7606], ["O", 0.7015, 0.8417, 0.9597], ["O", 0.9211, 0.7019, 0.908], ["Zr", 0.3305, 0.9139, 0.7022], ["O", 0.3255, 0.1779, 0.6598], ["O", 0.8315, 0.6672, 0.6628], ["Zr", 0.1589, 0.1354, 0.694], ["O", 0.7337, 0.7861, 0.8909], ["Zr", 0.0892, 0.3284, 0.8163], ["Zr", 0.1497, 0.6106, 0.7595], ["O", 0.4993, 0.9961, 0.9624], ["Sc", 0.0055, 0.813, 0.7523], ["Zr", 0.2344, 0.4794, 0.893], ["Sc", 0.7754, 0.6222, 0.8739], ["Zr", 0.383, 0.6727, 0.8195], ["O", 0.3005, 0.0832, 0.7119], ["O", 0.0057, 0.527, 0.7201], ["Zr", 0.2902, 0.3884, 0.7551], ["O", 0.9831, 0.5057, 0.9625], ["O", 0.7733, 0.9781, 0.7226], ["Sc", 0.6477, 0.9012, 0.8738], ["O", 0.0141, 0.9574, 0.7191], ["O", 0.9865, 0.6366, 0.7764], ["O", 0.6506, 0.3977, 0.7235], ["O", 0.3596, 0.3548, 0.7103], ["O", 0.0698, 0.3789, 0.7675], ["O", 0.5029, 0.4918, 0.6611], ["O", 0.9965, 0.998, 0.6622], ["Zr", 0.3194, 0.804, 0.9364], ["O", 0.3989, 0.1506, 0.8989], ["Zr", 0.8835, 0.1593, 0.7531], ["Zr", 0.6504, 0.081, 0.8119], ["O", 0.2824, 0.3197, 0.9072], ["Zr", 0.2587, 0.0925, 0.8066], ["Zr", 0.8425, 0.5159, 0.9338], ["O", 0.3703, 0.7258, 0.7738], ["Zr", 0.0462, 0.3835, 0.697], ["O", 0.8674, 0.2988, 0.8212], ["O", 0.4823, 0.8856, 0.8381], ["O", 0.1498, 0.3287, 0.9627], ["O", 0.8674, 0.6852, 0.7187], ["O", 0.7759, 0.0062, 0.8381], ["O", 0.2626, 0.0078, 0.848], ["Sc", 0.4794, 0.3404, 0.9301], ["O", 0.0717, 0.9417, 0.7913], ["O", 0.0464, 0.0231, 0.9067], ["O", 0.3414, 0.651, 0.6628], ["O", 0.6857, 0.8602, 0.6627], ["Sc", 0.1502, 0.1672, 0.9424], ["O", 0.659, 0.3256, 0.9604], ["O", 0.9809, 0.4821, 0.6629], ["Zr", 0.6778, 0.1247, 0.9338], ["O", 0.6223, 0.7003, 0.7113], ["O", 0.7277, 0.2027, 0.7703], ["O", 0.1559, 0.324, 0.6634]]}, "definitions": "The barrier for holes is the channel's valence edge less the insulator's, and that for electrons is the insulator's conduction edge less the channel's. By our own rule, the glass's valence edge passes over one filled level for every 20 anions, which in oxides usually puts it 0.2 to 0.7 eV under the highest, and with nitrogen can put it further. Its conduction edge passes over up to as many empty levels that are spread over fewer than ten atoms.", "run_times": ["r²SCAN and HSE06 on the channel's crystal (8 atoms): 8 s on 16 vCPUs (Intel Xeon).", "melt, quench and vibrations of the glass with PET-MAD, 6 runs (97 atoms): 780 to 2,124 s each on 4 vCPUs (AMD EPYC, Intel Xeon).", "r²SCAN relaxation of the glass in the DFT code, 6 runs (97 atoms): 97 to 454 s each on 16 vCPUs (Intel Xeon).", "levels of the glass in the DFT code, once with HSE06 and twice with dielectric-dependent PBE0, 6 runs (97 atoms): 196 to 343 s each on 16 vCPUs (AMD EPYC, Intel Xeon).", "melt and quench of the insulator on the channel with PET-MAD, 10 runs (274 atoms): 585 to 1,461 s each on 16 vCPUs (AMD EPYC, Intel Xeon).", "r²SCAN relaxation of the stack in the DFT code, 10 runs (370 atoms): 207 to 646 s each on 16 vCPUs (AMD EPYC, Intel Xeon)."]}